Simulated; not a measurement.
{"formula": "Sr2Zn7Ga", "space_group": "P-4m2", "property": "orbital make-up of the electronic states", "method": {"name": "r²SCAN, with Löwdin's projections of the states", "program": "our DFT code", "known_error": "In our tests on 61 crystals, our DFT code and VASP agreed within 0.05 eV on a centre and 1 point on a share nine times in ten, but another choice of orbitals often changes a share by 10 to 60% of itself, and typically moves a centre by 0.1 eV, or by 0.3 for an early metal's d and 0.7 for a metal's p."}, "notes": ["Our DFT code projects the states on free atoms' orbitals, made orthogonal by Löwdin's method, and our own script averages over energy, so counts and shares are approximate.", "A shell's centre is the mean energy of the middle 80% of its filled states, over all its element's atoms, and its marks are the means around their 10% and 90% points. Its count includes its share of the bonds, so a formally empty shell has one too.", "In our tests against measurement (in arXiv:1505.05245 and arXiv:2007.11150), r²SCAN put the d states of Zn and Cd 1.6 to 3.2 eV too high.", "Energies are from the Fermi level, and states are counted down to −17 eV. A shell may have gaps between its marks, so its centre is a mean and needn't be a level. Weight in a distant band can pull a mark far out, and the centre too.", "Densities of states are of both spins, and are converged to about 5%, except beside narrow peaks and in dips. Those at the Fermi level are averaged over about 0.1 eV, so beside a steep edge they take in its tail.", "The empty d shell of Sr is projected on for the shares, and not for the counts.", "The d shell of Sr is wide enough to take in part of the neighbours' states, so its weight at the Fermi level can be too high."], "caution": "Some of these results are doubtful; see the notes after them.", "structure": {"cell": {"a": 4.324, "c": 10.713}, "sites": [["Sr", "2g", 0, 0.5, 0.2501], ["Zn", "1a", 0, 0, 0], ["Zn", "1b", 0.5, 0.5, 0], ["Zn", "1c", 0.5, 0.5, 0.5], ["Zn", "2g", 0, 0.5, 0.632], ["Zn", "2g", 0, 0.5, 0.8723], ["Ga", "1d", 0, 0, 0.5]], "relaxed_in": "r²SCAN", "starting_structure": "a calculated one from the Alexandria database"}, "values": {"filled_shells": {"Zn 3d": {"electrons_per_atom": 10.0, "centre_eV": -7.39, "lower_mark_eV": -7.8, "upper_mark_eV": -6.9}, "Ga 4s": {"electrons_per_atom": 1.7, "centre_eV": -6.16, "lower_mark_eV": -8.8, "upper_mark_eV": -2.4}, "Ga 4p": {"electrons_per_atom": 3.4, "centre_eV": -2.47, "lower_mark_eV": -6.5, "upper_mark_eV": -0.5}}, "states_at_the_fermi_level_per_eV_per_atom": 0.44, "mean_states_per_eV_per_atom_in_ranges_from_the_fermi_level": {"−1.5 to 0 eV": 0.42, "−0.3 to 0 eV": 0.49, "0 to 0.3 eV": 0.43, "0 to 1.5 eV": 0.35}, "shares_at_the_fermi_level_percent": {"Sr 4d": 37, "Ga 4p": 12, "Zn 3d": 1, "Ga 4s": 1, "the rest": 48}, "states_at_the_fermi_level_per_eV_per_atom_of_its_element": {"Sr 4d": 0.82, "Zn 3d": 0.008, "Ga 4s": 0.053, "Ga 4p": 0.52}}, "ground_state": {"method": "r²SCAN", "program": "our DFT code", "energy_above_hull_meV_per_atom": 33, "magnetic_order": "none"}, "notes_on_the_results": {"notes": ["Within 1.5 eV of the Fermi level the density of states, per eV and atom and averaged over about 0.1 eV, is highest (0.54) at −0.30 eV. It stays above half of that from −2.08 to +1.43 eV, which reaches beyond those 1.5 eV. Within 1.5 eV of the Fermi level it is lowest (0.25) at the upper end of that range.", "The rest of the states lies in shells that aren't named, such as most elements' outer s, or in no orbital, as between the atoms. At the Fermi level it is so large that the named shells are a poor description. Most metals' empty p shells aren't projected on, so their neighbours' counts and shares take in part of that weight."]}, "run_times": {"this_property": ["Our DFT code, r²SCAN single point with density of states, 2 runs (10 atoms, 256 k-points, 1,350-point k-mesh for the density of states): 27 to 28 s each on 16 vCPUs (AMD EPYC).", "Of these, the runs added for the analysis of the shells (methods run: r²SCAN) used 7.5 vCPU-minutes.", "Of these, the runs added for the analysis of the Fermi level (methods run: r²SCAN) used 7.2 vCPU-minutes.", "A calculation may also rest on runs that weren't added for it."]}}